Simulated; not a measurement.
{"formula": "Ba2Zn2P3", "space_group": "C2/m", "property": "infrared spectrum", "method": {"name": "r²SCAN+rVV10, from the harmonic vibrations at Γ and the Born charges, with the response to a field in r²SCAN", "program": "dft", "known_error": "In our tests of r²SCAN on 200 measured infrared and Raman lines of 41 crystals, half of the frequencies were within 1.6% and nine in ten within 7%, soft ones worst, but no intensity was compared with a measurement."}, "notes": ["By symmetry, the optical modes are 14Ag + 7Bg, seen in Raman spectra alone; and 6Au + 12Bu, seen in infrared spectra alone.", "Only a few kinds of bond are examined in naming a mode's motion, so it may also stretch others.", "The lines are at their harmonic, transverse frequencies. Stability away from Γ wasn't calculated. Intensities are areas, averaged over directions and for a mole of the formula as it's written. A relative one has the largest as 100, and is null where symmetry forbids the line. Brackets give the direction of the field that is absorbed. Only the main shares of the kinetic energy are given."], "caution": "Some of these results are doubtful; see the notes after them.", "values": {"infrared_active_lines": 18, "strongest_line_cm-1": null}, "structure": {"cell": {"a": 16.617, "b": 4.233, "c": 11.965, "beta": 126.43}, "sites": [["Ba", "4i", 0.1103, 0, 0.4504], ["Ba", "4i", 0.2297, 0, 0.8331], ["Zn", "4i", 0.0845, 0, 0.1393], ["Zn", "4i", 0.464, 0, 0.1814], ["P", "4i", 0.1006, 0, 0.949], ["P", "4i", 0.361, 0, 0.7257], ["P", "4i", 0.4372, 0, 0.3856]], "relaxed_in": "r²SCAN+rVV10", "starting_structure": "a calculated one, made by putting other elements into a structure from the Materials Project or the Crystallography Open Database and relaxing it with the learned potential PET-OMat"}, "ground_state": {"method": "r²SCAN+rVV10", "program": "dft", "energy_above_hull_meV_per_atom": 29, "magnetic_order": "none"}, "notes_on_the_results": {"notes": ["In r²SCAN+rVV10 the least direct gap is only 0.26 eV, under our limit of 0.3 eV, below which the response to a field may not be converged. So the spectrum's numbers are only as calculated, and none but the number of lines counts as a value.", "The Born charges, as means over directions and each element's atoms, are 2.75 for Ba, 1.75 for Zn and −3.00 for P. A line's dipole needn't follow from the mean Born charges, since their principal values run from 2.21 to 4.08 for Ba, from 0.98 to 2.27 for Zn and from −3.63 to −2.35 for P.", "The remaining notes are on the crystal's structure and ground state.", "In r²SCAN+rVV10, a gap as narrow as this crystal's is often half the real one, or less."]}, "run_times": {"this_property": ["r²SCAN+rVV10 finite-difference Γ-point phonons with their ground state (14 atoms, 120 k-points): 4.8 min on 16 vCPUs (Intel Xeon).", "r²SCAN DFPT permittivity and Born charges with their ground state (14 atoms, 120 k-points, further k-points of its own for the field's response): 3.5 min on 16 vCPUs (Intel Xeon).", "Together these used 2.2 vCPU-hours."]}}